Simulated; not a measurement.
{"formula": "CaFe3O(PO4)3", "space_group": "P2_1/m", "property": "electric field gradients and quadrupole couplings", "method": {"name": "r²SCAN+U (U = 2.5 eV on Fe)", "program": "dft", "known_error": "In our tests on 74 crystals, none a known magnet or with a U, 83 quadrupole couplings lay typically 10% from the measured ones, but small ones can be far off, and in four salts with nearly degenerate d orbitals Fe's Mössbauer splittings were mostly 1.6 to 3 times too large."}, "notes": ["The gradients are for atoms at rest. Vzz is the tensor's principal value of largest size. A coupling is the size of eQVzz/h, for the isotope's tabulated quadrupole moment Q (Stone, IAEA, INDC(NDS)-0833, 2021). A site's number counts its element's sites in the structure's order.", "The gradients are those of the magnetic state, whose order, uneven filling of the orbitals or slight distortion can give a site a gradient or an asymmetry that the structure's symmetry forbids. Where it makes a site's atoms differ, the largest is given. An NQR line leaves out the hyperfine field of that order, which would split it.", "The remaining notes are on the crystal's structure and ground state.", "In our tests on oxides, the gap in r²SCAN with a U missed measured ones by 0.5 eV on average, and was about as often too wide as too narrow.", "r²SCAN+U can choose the wrong magnetic order, or give one to a crystal that really has none."], "caution": "Some of these results are doubtful; see the notes after them.", "values": {"sites": {"Ca": {"Vzz_1e21_V_per_m2": -1.85, "asymmetry": 0.76, "isotope": "43Ca", "quadrupole_coupling_size_MHz": 1.82, "highest_NQR_line_MHz": 0.367}, "Fe1": {"Vzz_1e21_V_per_m2": 7.51, "asymmetry": 0.95}, "Fe2": {"Vzz_1e21_V_per_m2": -5.23, "asymmetry": 0.94}, "Fe3": {"Vzz_1e21_V_per_m2": 3.32, "asymmetry": 0.25}, "P1": {"Vzz_1e21_V_per_m2": -1.3, "asymmetry": 0.14}, "P2": {"Vzz_1e21_V_per_m2": 2.1, "asymmetry": 0.82}, "P3": {"Vzz_1e21_V_per_m2": 1.38, "asymmetry": 0.67}, "O1": {"Vzz_1e21_V_per_m2": 9.51, "asymmetry": 0.29, "Vzz_axis": "towards a neighbouring P", "isotope": "17O", "quadrupole_coupling_size_MHz": 5.88, "highest_NQR_line_MHz": 1.74}, "O2": {"Vzz_1e21_V_per_m2": -5.06, "asymmetry": 0.2, "Vzz_axis": "at 83° to its shortest bond (to Fe)", "isotope": "17O", "quadrupole_coupling_size_MHz": 3.13, "highest_NQR_line_MHz": 0.932}, "O3": {"Vzz_1e21_V_per_m2": 9.28, "asymmetry": 0.4, "Vzz_axis": "towards a neighbouring P", "isotope": "17O", "quadrupole_coupling_size_MHz": 5.74, "highest_NQR_line_MHz": 1.67}, "O4": {"Vzz_1e21_V_per_m2": 8.02, "asymmetry": 0.65, "Vzz_axis": "at 12° to its shortest bond (to P)", "isotope": "17O", "quadrupole_coupling_size_MHz": 4.97, "highest_NQR_line_MHz": 1.39}, "O5": {"Vzz_1e21_V_per_m2": 8.09, "asymmetry": 0.88, "Vzz_axis": "towards a neighbouring P", "isotope": "17O", "quadrupole_coupling_size_MHz": 5.01, "highest_NQR_line_MHz": 1.35}, "O6": {"Vzz_1e21_V_per_m2": 10.4, "asymmetry": 0.04, "Vzz_axis": "towards a neighbouring P", "isotope": "17O", "quadrupole_coupling_size_MHz": 6.43, "highest_NQR_line_MHz": 1.93}, "O7": {"Vzz_1e21_V_per_m2": 8.2, "asymmetry": 0.8, "Vzz_axis": "towards a neighbouring P", "isotope": "17O", "quadrupole_coupling_size_MHz": 5.07, "highest_NQR_line_MHz": 1.39}, "O8": {"Vzz_1e21_V_per_m2": 9.04, "asymmetry": 0.55, "Vzz_axis": "towards a neighbouring P", "isotope": "17O", "quadrupole_coupling_size_MHz": 5.6, "highest_NQR_line_MHz": 1.59}, "O9": {"Vzz_1e21_V_per_m2": 8.55, "asymmetry": 0.42, "Vzz_axis": "towards a neighbouring P", "isotope": "17O", "quadrupole_coupling_size_MHz": 5.29, "highest_NQR_line_MHz": 1.54}, "O10": {"Vzz_1e21_V_per_m2": 8.94, "asymmetry": 0.52, "Vzz_axis": "towards a neighbouring P", "isotope": "17O", "quadrupole_coupling_size_MHz": 5.54, "highest_NQR_line_MHz": 1.58}}}, "structure": {"cell": {"a": 7.563, "b": 6.343, "c": 10.166, "beta": 99.98}, "sites": [["Ca", "2e", 0.3407, 0.25, 0.8043], ["Fe", "2a", 0, 0, 0], ["Fe", "2e", 0.3504, 0.25, 0.2016], ["Fe", "2e", 0.7862, 0.25, 0.436], ["P", "2e", 0.217, 0.25, 0.4895], ["P", "2e", 0.6824, 0.25, 0.1124], ["P", "2e", 0.7359, 0.25, 0.7613], ["O", "2e", 0.0257, 0.25, 0.4085], ["O", "2e", 0.1236, 0.25, 0.093], ["O", "2e", 0.3502, 0.25, 0.3938], ["O", "2e", 0.4928, 0.25, 0.0306], ["O", "2e", 0.6387, 0.25, 0.2562], ["O", "2e", 0.7874, 0.25, 0.6238], ["O", "2e", 0.9132, 0.25, 0.8669], ["O", "4f", 0.211, 0.549, 0.9055], ["O", "4f", 0.2479, 0.0606, 0.5865], ["O", "4f", 0.3797, 0.5616, 0.213]], "relaxed_in": "r²SCAN+U (U = 2.5 eV on Fe)", "starting_structure": "a measured one from the Crystallography Open Database"}, "ground_state": {"method": "r²SCAN+U", "program": "dft", "energy_above_hull_meV_per_atom": 0, "magnetic_order": "ferrimagnetic", "kind_of_order_is_decided_in_this_method": false}, "notes_on_the_results": {"notes": ["By Löwdin's projections, O1's p orbital along the axis of Vzz holds 1.58 electrons, and the two across it 1.79 each on average; O3's p orbital along the axis of Vzz holds 1.58 electrons, and the two across it 1.79 each on average; O6's p orbital along the axis of Vzz holds 1.58 electrons, and the two across it 1.80 each on average. These counts move charge from anions to cations, so they compare only between sites with like neighbours, and to about 0.03 electron. In our tests such counts followed large changes of a gradient, but not always those of about 10%.", "Where the asymmetry is near 1, Vzz's sign and axis say little.", "The remaining notes are on the crystal's structure and ground state.", "The magnetic order is undecided, since the lowest states are too close to rank with confidence."]}, "run_times": {"this_property": ["r²SCAN+U single point with electric field gradients (40 atoms, 96 k-points, spin-polarised): 66 s on 16 vCPUs (AMD EPYC).", "r²SCAN+U single point (40 atoms, 96 k-points, spin-polarised): 81 s on 16 vCPUs (AMD EPYC).", "Together these used 39 vCPU-minutes."]}}